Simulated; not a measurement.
{"material": "amorphous Ti₇₄Hf₁₉Ba₇ oxide", "nominal_atomic_percent": {"Ba": 2.39, "Hf": 6.48, "O": 65.87, "Ti": 25.26}, "how_its_cells_were_made": "The learned potential PET-MAD-S 1.6 cooled 6 melts of about 99 atoms (starting temperature 2900 to 3700 K) at 63 to 81 K/ps, with its pressure corrected to DFT's, to 45% of their starting temperature, and then to 300 K in a few ps. VASP, in r²SCAN+rVV10 without spin, then relaxed each glass's atoms and volume at 0 K. Springs kept the hot anions from pairing. So fast a quench leaves more disorder than a real glass has, and the composition may really crystallise or unmix.", "cell": "Number 4 of 6. One cell's values scatter about the glass's.", "atoms_in_the_cell": {"Ba": 2, "Hf": 7, "O": 66, "Ti": 25}, "structure": {"method": "A learned potential's quench, last relaxed in r²SCAN+rVV10 by our DFT code.", "cubic_cell_side_angstrom": 10.549, "positions_angstrom": {"Ba": [[7.34, 7.94, 9.29], [3.91, 1.15, 9.24]], "Hf": [[5.44, 3.67, 1.51], [7.9, 3.12, 10.26], [3.48, 1.51, 4.07], [5.49, 9.63, 5.76], [6.85, 6.67, 5.94], [3.88, 5.07, 4.75], [3.81, 7.53, 7.89]], "O": [[0.23, 6.83, 2.46], [10.28, 7.3, 5.06], [10.32, 9.63, 2.73], [7.36, 1.28, 9.52], [5.22, 6.71, 4.58], [6.26, 4.74, 6.41], [9.9, 4.52, 3.53], [7.67, 6.02, 4.17], [8.94, 1.72, 1.03], [3.3, 9.95, 0.98], [2.32, 4.15, 5.84], [0.78, 0.09, 0.29], [3.76, 2.52, 2.25], [8.43, 7.12, 7.09], [9.59, 1.63, 3.61], [2.14, 8.41, 3.16], [3.55, 3.77, 8.37], [9.82, 2.78, 9.45], [0.31, 5.6, 8.46], [4.66, 7.97, 9.9], [0.67, 0.43, 8.24], [1.02, 8.18, 0.3], [1.51, 2.17, 4.34], [3.06, 1.4, 6.25], [9.53, 6.78, 0.01], [1.04, 9.73, 5.46], [6.35, 1.9, 1.3], [1.99, 0.41, 3.0], [2.65, 6.28, 9.18], [7.48, 10.46, 2.78], [1.67, 7.04, 6.79], [8.37, 2.56, 6.89], [5.71, 8.13, 2.39], [7.08, 8.63, 4.94], [5.31, 5.96, 8.88], [6.0, 9.93, 0.33], [8.2, 4.53, 8.77], [5.9, 3.59, 9.9], [0.39, 2.98, 1.74], [2.72, 9.19, 8.65], [1.98, 2.48, 10.52], [4.7, 3.02, 4.88], [4.6, 10.5, 4.24], [3.76, 4.39, 0.55], [8.68, 9.42, 0.46], [5.9, 5.85, 1.04], [5.7, 7.87, 7.08], [10.45, 1.39, 5.99], [5.67, 10.38, 7.67], [2.61, 4.72, 3.0], [5.34, 4.76, 3.2], [3.46, 7.04, 1.38], [5.84, 2.51, 7.48], [0.99, 3.37, 7.71], [9.2, 10.21, 5.04], [8.51, 10.33, 7.53], [7.83, 4.02, 1.56], [1.38, 5.27, 0.83], [9.76, 4.98, 6.32], [8.47, 7.66, 2.62], [6.83, 0.96, 5.66], [10.53, 8.56, 8.04], [7.68, 2.98, 4.35], [2.51, 6.52, 4.42], [3.85, 5.74, 6.79], [3.59, 8.68, 6.05]], "Ti": [[2.08, 6.5, 2.54], [1.61, 2.4, 6.2], [9.69, 8.16, 1.2], [0.81, 6.36, 10.11], [9.54, 6.28, 3.73], [0.43, 0.45, 4.13], [7.39, 0.42, 0.97], [4.36, 6.08, 0.0], [7.09, 0.97, 7.75], [9.55, 3.85, 7.79], [2.04, 8.11, 5.27], [9.16, 3.17, 2.61], [5.28, 4.24, 8.2], [10.21, 10.15, 6.95], [4.71, 8.82, 1.0], [0.25, 1.87, 0.18], [1.7, 9.62, 1.84], [2.21, 4.89, 7.62], [1.1, 9.48, 9.25], [10.2, 6.67, 6.87], [8.62, 1.57, 5.25], [8.35, 9.26, 3.67], [6.34, 3.0, 5.66], [6.19, 6.47, 2.95], [2.26, 3.56, 1.48]]}}, "density": {"method": "The volume that VASP's r²SCAN+rVV10 gave after the learned potential's quench.", "known_error": "It was 4% from the measured density (root mean square) in 45 oxide glasses and dense films.", "g_per_cm3": 5.34}, "thermal_conductivity": {"method": "Calculated by the harmonic theory of Allen and Feldman, in r²SCAN+rVV10 without spin, by our plane-wave PAW DFT code. That relaxed the cell's atoms again at its volume, to 0.003 eV/Å, and found its force constants by perturbation theory, at 500 eV and Γ. They were interpolated to 4×4×4 wavevectors, with the long-ranged forces of the Born charges. A mode's diffusivity sums its couplings to the others by the heat flux, and we gave that sum's delta function a Gaussian's standard deviation of 1.2 meV, which is four spacings of the lower half of the modes. The modes have Bose–Einstein statistics, and the structure is frozen at every temperature. Anharmonicity, the long free paths of sound waves, any electrons' heat and a film's interfaces are left out.", "known_error": "It usually reads low, and it failed its check on films. For about 55 bulk oxide glasses at room temperature, it gave a median 0.8 of the measured value, and 0.65 to 1.1 for eight in ten. About a quarter of those were measured as diffusivities, which we multiplied by our own heat capacities. For 19 oxide and nitride films the median was 0.8 too, but that range was 0.5 to 1.6, and it predicted the changes between one laboratory's films no better than assuming none. In–Zn and In–Ga–Zn oxides read 0.45 to 0.75, and no oxide of Hf or Zr could be checked. Other temperatures are nearly unchecked, and the cold values can be much lower still, as Si₃N₄'s was at 100 K.", "at_300_k_w_per_m_k": 0.97, "along_x_y_and_z_at_300_k_w_per_m_k": [0.991, 0.975, 0.944], "by_temperature_w_per_m_k": {"100 K": 0.423, "150 K": 0.622, "200 K": 0.776, "250 K": 0.888, "300 K": 0.97, "400 K": 1.07, "500 K": 1.13, "600 K": 1.17}}, "dielectric_response": {"method": "Perturbation theory in r²SCAN+rVV10 by our DFT code, on a shifted 2×2×2 mesh, with the ions' part from the harmonic modes at Γ. One soft mode can dominate that part in a cell.", "known_error": "These weren't themselves checked against measurements. In 356 oxide cells both constants were a median 2% above those of a method in VASP, whose static constant erred by about 25% against measured oxides. That one was 1.6 to 1.8 times too high for five of nine films with much La or Zr, and only 0.4 to 0.6 of the four highest measured constants, those of Nb₂O₅, SrTa₂O₆, LaLuO₃ and a bismuth borate.", "electronic_dielectric_constant": 5.19, "static_dielectric_constant": 31.2, "mean_born_charges_e": {"Ba": 3.03, "Hf": 5.37, "O": -2.58, "Ti": 5.06}}, "run_times": ["r²SCAN+rVV10 relaxation, perturbation theory with a field and Allen–Feldman sums in our DFT code (100 atoms): 565 s on 16 vCPUs (AMD EPYC)."]}